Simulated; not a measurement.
{"material": "amorphous Si₄O₅N₂", "defect": "La in place of Si", "method": "These results are calculated by density functional theory, in the hybrid HSE06 unless a key names another functional. The film is modelled by 6 periodic cells, with no surface, which were chosen from 32 for a low energy, a wide gap and few dangling bonds. First learned NEP potentials quenched them from the melt at about 4 K/ps and a chosen density, with springs against gas molecules, and the learned PET-MAD-S 1.6 annealed those. r²SCAN then aged each by keeping whichever of over 100 local disturbances lowered it, and r²SCAN+rVV10 relaxed it to zero stress. Plain r²SCAN then relaxed its atoms once more. Each site is a random Si atom of a cell. The film only relaxes about the defect, and isn't melted or annealed with it, so an impurity that was there during growth may be bonded otherwise. Our plane-wave PAW DFT code relaxed each charge at fixed volume and spin, first in r²SCAN (500 eV) from distorted starts and from the neighbouring charges' structures, and then in HSE06 (450 eV) from the best of those, at the k-point (¼, ¼, ¼), with Γ too for the band edges. Spin–orbit coupling and zero-point motion are left out. Charged cells have Kumagai and Oba's correction, and vertical levels that of Gake et al., both in our own code, with the film's dielectric constants from perturbation theory in r²SCAN, at Γ in one to three of its cells.", "known_error": "In our tests, mostly on vacancies, H and main-group guests in oxides and nitrides, a site's thermodynamic level in HSE06 moved by 0.05 eV in VASP at the same structures (root mean square), by 0.2 in a cell four times as large, and by 0.2 with 60% more starts, which moved a mean of six sites by 0.1. Most hardly moved, and a few by 1 eV or more. Those starts moved HSE06's vertical levels by 0.4 eV, and formation energies in both HSE06 and r²SCAN by 0.2, apart from two sites in Si₃N₄. Where we compared them, HSE06's gaps of such cells lay from about 1.5 eV under measured ones (SiO₂ and AlN) to about 1 over (Nb₂O₅), so whether a level near an edge is in a real film's gap isn't settled.", "check_against_measurements": "We found no measured level of an identified defect in an amorphous nitride. In HSE06, eleven vertical levels in amorphous oxides were 0.9 eV from measured absorption, photoemission and detrapping energies (root mean square), which misses our bar of 0.6, though an absorption also has the attraction that these leave out. The error in a change was 1.2 eV, against 2.1 for predicting none. HSE06's thermodynamic levels in two silicate glasses failed against redox potentials in melts: under 80% of pairs were in order, and changes were worse than predicting none. A melt compensates each charge and these cells don't, and the errors follow the defect's charge, by about 1 eV for each unit.", "warnings": ["Some of these results are doubtful; see the notes after them."], "definitions": "A level is the Fermi level at which two relaxed charges are equal in energy, whatever barrier lies between them. A vertical level keeps the atoms of its first charge, and has no attraction between electron and hole. Each method's edges are its own highest filled and lowest empty levels of the same cell with nothing added. They can be tail states, and they and the film's own traps can lie on the miscoordinated atoms that a fast quench leaves. U is the level at which a charge gains an electron less that at which it loses one. It is given only at sites where every carrier is on or beside the defect, and the spin on the La changes in both steps with no bond between anions made or broken, so its mean needn't be the difference of the mean levels. A carrier counts as spread if under about half of it lies in a sphere of 15 atoms' volume. So small a cell can't hold a shallow, hydrogen-like state. A state with no unpaired electron is spin-restricted. Each method has its own state of each charge, which is the lowest that it found, except that one with a spread carrier has to be 0.7 eV lower to count, and one with a carrier trapped elsewhere 0.5 eV. Charges that weren't tried can be lower, as the film itself can trap further carriers. A bond is any contact within 0.45 Å of the covalent radii's sum that no third atom bridges at over 80°. Formation energies have the Fermi level at the method's own valence edge, and exchange atoms with double hcp La and Si. They leave out what the glass itself gained, where undoing the defect shows a gain. If the La held all the change, its formal valence would be the charge plus 4. An atom's spin or share is that in its Voronoi cell.", "charges_tried": ["0", "−1"], "site": "5 of 6", "place_angstrom": [0.4, 8.38, 6.9], "bonds_of_the_Si_that_was_there_in_r2scan": "O at 1.60, O at 1.63, N at 1.70, N at 1.71 Å", "the_host_cells_atoms_by_number_of_bonds_in_r2scan": {"N": {"2": 1, "3": 19}, "O": {"2": 49, "3": 1}, "Si": {"4": 40}}, "structure_before_relaxing_made_from_the_r2scan_host": {"lattice_angstrom": [[11.436, -0.091, 0.064], [-0.092, 11.406, 0.148], [0.065, 0.148, 11.152]], "positions_angstrom": {"N1": [10.45, 8.49, 7.92], "N2": [9.74, 11.21, 1.17], "N3": [2.96, 6.52, 1.05], "N4": [5.6, 7.33, 1.32], "N5": [2.16, 5.39, 9.82], "N6": [3.51, 3.82, 0.92], "N7": [4.33, 5.38, 3.16], "N8": [11.22, 1.05, 9.98], "N9": [2.45, 9.31, 1.1], "N10": [0.33, 5.61, 5.06], "N11": [7.03, 7.51, 9.93], "N12": [4.31, 1.19, 1.29], "N13": [8.2, 6.93, 7.5], "N14": [7.2, 0.73, 1.1], "N15": [5.28, 9.98, 1.99], "N16": [6.26, 11.31, 6.02], "N17": [2.19, 2.65, 9.19], "N18": [9.1, 6.66, 4.91], "N19": [1.09, 6.95, 7.54], "N20": [9.8, 6.37, 9.81], "O21": [4.19, 5.6, 5.84], "O22": [6.23, 3.07, 0.58], "O23": [2.22, 8.06, 9.94], "O24": [4.86, 5.73, 10.52], "O25": [0.94, 4.33, 7.57], "O26": [7.29, 8.11, 3.23], "O27": [6.69, 2.39, 7.07], "O28": [11.41, 8.08, 5.4], "O29": [8.11, 5.45, 2.86], "O30": [5.93, 6.0, 7.82], "O31": [3.61, 6.83, 8.09], "O32": [10.62, 11.05, 7.28], "O33": [7.74, 1.95, 4.75], "O34": [1.38, 9.65, 6.94], "O35": [5.77, 0.77, 3.4], "O36": [5.89, 3.79, 4.95], "O37": [8.21, 4.31, 6.11], "O38": [3.22, 10.98, 3.24], "O39": [0.96, 0.05, 1.4], "O40": [11.27, 3.72, 9.96], "O41": [10.38, 4.05, 3.48], "O42": [2.35, 0.18, 10.29], "O43": [8.47, 3.08, 1.95], "O44": [10.83, 7.11, 2.96], "O45": [11.01, 2.24, 1.1], "O46": [3.73, 8.16, 3.11], "O47": [1.71, 4.38, 3.02], "O48": [0.44, 7.33, 0.61], "O49": [10.23, 5.76, 7.17], "O50": [0.22, 10.03, 10.8], "O51": [4.71, 2.51, 9.94], "O52": [1.6, 0.58, 7.84], "O53": [6.08, 8.7, 7.55], "O54": [3.87, 2.71, 3.37], "O55": [4.31, 1.54, 7.54], "O56": [10.2, 5.16, 1.26], "O57": [7.99, 11.05, 3.52], "O58": [0.58, 2.87, 4.9], "O59": [8.27, 10.01, 7.29], "O60": [7.67, 9.54, 1.24], "O61": [1.11, 0.33, 5.26], "O62": [4.05, 4.14, 7.96], "O63": [9.16, 7.47, 0.86], "O64": [9.38, 10.39, 9.61], "O65": [6.46, 6.28, 4.73], "O66": [7.49, 5.68, 11.44], "O67": [6.15, 11.28, 8.44], "O68": [10.83, 0.9, 3.4], "O69": [8.9, 2.52, 10.7], "O70": [1.83, 1.58, 3.05], "Si71": [0.71, 1.43, 4.19], "Si72": [5.82, 1.01, 7.18], "Si73": [3.29, 4.06, 2.65], "Si74": [7.16, 3.13, 5.7], "Si75": [1.98, 7.77, 0.42], "Si76": [6.14, 6.56, 11.08], "Si77": [6.46, 8.71, 1.93], "Si78": [10.53, 6.76, 1.38], "Si79": [0.43, 4.24, 4.03], "Si80": [8.2, 10.95, 1.85], "Si81": [5.21, 5.24, 4.64], "Si82": [10.77, 6.86, 4.54], "Si83": [9.67, 10.0, 8.05], "Si84": [0.43, 5.59, 6.76], "Si85": [7.76, 6.69, 3.84], "Si86": [3.83, 2.69, 8.61], "Si87": [10.4, 10.98, 10.72], "Si88": [9.7, 7.01, 8.34], "Si89": [2.21, 6.85, 8.86], "Si90": [10.54, 2.49, 10.7], "Si91": [0.77, 11.15, 6.87], "Si92": [4.67, 2.62, 0.38], "Si93": [5.69, 0.29, 1.81], "Si94": [3.62, 9.64, 2.38], "Si95": [8.71, 5.83, 6.33], "Si96": [3.38, 1.22, 2.77], "Si97": [1.27, 4.06, 9.17], "Si98": [7.68, 2.35, 0.74], "Si99": [6.68, 10.19, 7.3], "Si100": [4.44, 5.62, 7.44], "Si101": [7.05, 0.5, 4.37], "Si102": [8.53, 6.79, 10.74], "Si103": [6.75, 7.35, 8.24], "Si104": [4.18, 6.84, 2.22], "Si105": [1.48, 10.52, 0.4], "Si106": [1.43, 1.13, 9.33], "Si107": [9.27, 4.42, 2.36], "Si108": [3.35, 5.38, 11.11], "Si109": [11.04, 0.76, 1.8], "La110": [0.4, 8.38, 6.9]}}, "gap_in_hse06_ev": 5.08, "gap_in_r2scan_ev": 4.14, "levels": [{"charges": "0/−1", "above_valence_edge_in_hse06_ev": 1.74, "below_conduction_edge_in_hse06_ev": 3.35, "above_valence_edge_in_r2scan_ev": 1.18, "notes_on_hse06": ["Here a carrier lies mainly on the film's atoms beyond the defect's first neighbours at charge 0, in a trap that the film has anyway or that the defect made."]}], "states_in_hse06": [{"charge": "0", "unpaired_electrons": 1, "carriers": "some trapped elsewhere in the film", "lowest_of_the_charges_tried_at_fermi_levels": "below 1.74 eV", "formation_energy_in_r2scan_ev": 1.04, "bonds_of_the_added_La": "O at 2.12, O at 2.24, N at 2.44, O at 2.90, O at 2.93, O at 2.97, N at 3.01 Å", "atoms_with_most_spin": [{"atom": "N1", "spin": 0.6, "from_the_added_atom_angstrom": 4.2, "bonds": "Si at 1.65, Si at 1.67 Å"}, {"atom": "N20", "spin": 0.33, "from_the_added_atom_angstrom": 6.0, "bonds": "Si at 1.62, Si at 1.65 Å"}], "unpaired_electrons_tried_in_either_method": [1], "starts": {"HSE06": 3, "r²SCAN": 8}, "largest_force_ev_per_angstrom": 0.021, "relaxed_positions_of_atoms_that_moved_over_0.15_angstrom": {"N1": [10.43, 8.36, 8.38], "N20": [9.68, 6.15, 9.77], "O21": [4.18, 5.76, 5.83], "O25": [0.82, 4.23, 7.56], "O28": [11.6, 8.21, 4.97], "O32": [10.8, 10.68, 7.25], "O34": [1.94, 9.74, 6.75], "O44": [10.75, 6.96, 2.85], "Si83": [9.75, 9.87, 8.15], "Si91": [0.94, 10.96, 6.87], "La110": [2.25, 7.96, 5.64]}}, {"charge": "−1", "unpaired_electrons": 0, "lowest_of_the_charges_tried_at_fermi_levels": "above 1.74 eV", "formation_energy_in_r2scan_ev": 2.22, "correction_included_in_hse06_ev": 0.07, "bonds_of_the_added_La": "O at 2.11, O at 2.23, N at 2.40, O at 2.89, O at 2.92, N at 2.98, O at 3.06 Å", "unpaired_electrons_tried_in_either_method": [0], "starts": {"HSE06": 1, "r²SCAN": 6}, "largest_force_ev_per_angstrom": 0.044, "relaxed_positions_of_atoms_that_moved_over_0.15_angstrom": {"N1": [10.47, 8.39, 8.27], "N19": [1.23, 6.8, 7.48], "N20": [9.62, 6.03, 9.73], "O21": [4.16, 5.77, 5.83], "O25": [0.79, 4.22, 7.57], "O28": [11.61, 8.22, 4.87], "O32": [10.8, 10.81, 7.25], "O34": [1.92, 9.73, 6.71], "O44": [10.72, 6.91, 2.82], "O52": [1.63, 0.42, 7.95], "O56": [10.12, 5.05, 1.17], "O61": [1.18, 0.42, 5.36], "O63": [9.13, 7.39, 0.72], "Si78": [10.47, 6.65, 1.24], "Si83": [9.8, 9.84, 8.09], "Si91": [0.94, 10.97, 6.88], "Si102": [8.46, 6.65, 10.67], "La110": [2.22, 7.95, 5.62]}}], "notes_on_the_results": {"warnings": ["HSE06 often shares a hole between two O in silica, as at five of our six sites of Al there, where spin resonance finds it on one."]}}